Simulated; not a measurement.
{"formula": "ZnBeSe2", "space_group": "Pmn2_1", "property": "large polarons", "method": {"name": "r²SCAN, by Fröhlich's model and Feynman's solution of it, from the band masses, the Born charges and the vibrations at Γ", "program": "dft", "known_error": "In our tests on six simple semiconductors and halides, the electrons' coupling lay within 20% of the value that follows from measurements in five (listed by Devreese, arXiv:cond-mat/0004497) and was half of it in CuCl (whose measured phonon we took from memory), and holes, edges of d or f bands and compounds of Pb, Bi or Po weren't tested."}, "notes": ["Spin–orbit coupling is left out. Where an edge is made of the levels of Se, other than s levels, it can change that carrier's mass severalfold, and the other values change with the mass.", "Masses are in electron masses, at the polar phonons' energy from each band edge, and α is the Fröhlich coupling. The model leaves out short-range forces, which can trap a carrier whatever its α.", "The remaining notes are on the crystal's structure and ground state.", "The gap in r²SCAN is typically 20 to 30% too narrow, by our tests."], "values": {"electron_frohlich_coupling": 0.579, "electron_polaron_binding_meV": 24, "electron_polaron_mass_m_e": 0.42, "hole_frohlich_coupling": 0.837, "hole_polaron_binding_meV": 35, "hole_polaron_mass_m_e": 0.68, "mean_longitudinal_polar_phonon_meV": 42}, "structure": {"cell": {"a": 3.816, "b": 7.675, "c": 5.412}, "sites": [["Zn", "2a", 0, 0.1361, 0], ["Be", "2a", 0, 0.6157, 0.0029], ["Se", "2a", 0, 0.3917, 0.2704], ["Se", "2a", 0, 0.8602, 0.2243]], "relaxed_in": "r²SCAN", "starting_structure": "a calculated one from the Alexandria database"}, "ground_state": {"method": "r²SCAN", "program": "dft", "energy_above_hull_meV_per_atom": 20, "magnetic_order": "none"}, "notes_on_the_results": {"notes": ["ε∞ is 5.99 and ε₀ is 8.60, and 1/ε∞ − 1/ε₀, as a mean over directions, is 0.0508. The longitudinal polar modes that screen most lie between 26 and 65 meV.", "Electrons, at Γ: the conductivity mass is 0.38, and α uses ⟨√m⟩² = 0.38. Summed over the polar modes, α is 0.58, and with a mean phonon of 42 meV the length √(ħ/2mω) is 15.5 Å. The polaron is bound by 24.4 meV, and its mass is 0.42. By direction and band, the masses run from about 0.24 to 0.98 or more, so one mass stands for them only roughly.", "Holes, at Γ: the conductivity mass is 0.53, and α uses ⟨√m⟩² = 0.80. Summed over the polar modes, α is 0.84, and with a mean phonon of 42 meV the length √(ħ/2mω) is 10.7 Å. The polaron is bound by 35.4 meV, and its mass is 0.68. With the band's anisotropy, the coupling adds to the polaron's mass, to first order, as α = 1.35 would in a round band. By direction and band, the masses run from about 0.17 to 46 or more, so one mass stands for them only roughly. Many carriers would lie further from the edge than the band was followed, so the conductivity mass and the polaron's mass are rough. At 0.41 Å⁻¹ from this edge the band is still within 0.02 eV of it, so these carriers' values are rough.", "Each band within 0.12 eV of an edge is calculated out to 0.4 Å⁻¹ from it, and interpolated smoothly between the calculated directions. The conductivity mass is from the carriers' mean squared speed in those bands, by Boltzmann's weights. Their kT is set to two fifths of the phonons' energy, so that a parabolic band's current would be carried at that energy.", "For the coupling and the range of masses, a band is taken as a parabola in each direction, which understates α and the polaron's mass where it flattens further out. Where it doesn't reach the phonons' energy, the parabola is fitted where it comes nearest to that, and is rough. In the coupling, a split-off band counts by its Boltzmann factor at 300 K, or is left out if it's over 0.04 eV away and flat in some direction. A polaron's mass is the conductivity mass times the factor that Feynman's whole solution gives for the ellipsoid that best fits its band."]}, "run_times": {"this_property": ["r²SCAN DFPT Γ-point phonons, permittivity and Born charges with their ground state (8 atoms, 96 k-points, further k-points of its own for the field's response): 28 s on 16 vCPUs (AMD EPYC).", "r²SCAN single point with band energies, 2 runs (8 atoms, 60 k-points): 8 s (bands at 14 k-points) and 12 s (bands at 56 k-points) on 4 vCPUs (AMD EPYC).", "r²SCAN single point with band energies (8 atoms, 60 k-points, bands at 169 k-points): 29 s on 4 vCPUs (Intel Xeon).", "Together these used 11 vCPU-minutes."]}}